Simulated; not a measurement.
{"formula": "TaI2Cl3", "space_group": "P-1", "property": "point defect", "of": {"defect": "Mo on Ta's site"}, "method": {"name": "HSE06 supercell at one k-point, with the atoms held where r²SCAN+rVV10 left them after a search in PBEsol, and corrected for its size, with a higher spin's energy counted from its closed shell's by a second code", "program": "VASP 6.6.1, with our DFT code for the band gap and the permittivities, our DFT code for the energy of a higher spin against its closed shell, and pydefect 0.10.1 for the correction", "known_error": "Twenty donors' levels were 0.13 eV from measured ones on average, but the eight deeper than 0.1 eV were 0.3 off and the worst 1.2. None of those checks against measurement had a state whose energy was counted from its closed shell's by a second code, as one is here."}, "notes": ["Charges from +1 to −3 were calculated, in a supercell of 48 atoms whose images lie 12.0 Å apart. There, at one mean-value k-point, away from Γ, VASP relaxed 23 defect structures with PBEsol, and then, with r²SCAN+rVV10, the best at each charge that the defect held. A relaxation stops, often at its first step in the second functional, once it is predicted to gain under 4 meV more in the first or 8 meV in the second, and that gain is counted. One that runs out of steps may have up to 50 meV left. The size correction (after Kumagai and Oba) uses a static permittivity of 4.9 to 8.1 by axis.", "Where Mo has a partly filled d or f shell, its levels are less sure, since its structures and spins come from semilocal functionals, and a hybrid too can misplace such a shell.", "The remaining notes are on the crystal's structure and ground state.", "With spin–orbit coupling a gap in r²SCAN+rVV10 is usually too narrow, so it needn't be nearer the real one than the gap without."], "caution": "Some of these results are doubtful; see the notes after them.", "values": {"host_band_gap_eV": 2.44, "stable_charges": [1, 0, -1], "transition_levels": [{"charges": "+1/0", "above_valence_band_eV": 0.26, "below_conduction_band_eV": 2.18}, {"charges": "0/-1", "above_valence_band_eV": 1.39, "below_conduction_band_eV": 1.05}]}, "structure": {"cell": {"a": 6.223, "b": 6.971, "c": 10.429, "alpha": 109.41, "beta": 91.84, "gamma": 112.48}, "sites": [["Ta", "2i", 0.1092, 0.2384, 0.2195], ["I", "2i", 0.2911, 0.1741, 0.9622], ["I", "2i", 0.4962, 0.6072, 0.3456], ["Cl", "2i", 0.0983, 0.783, 0.6057], ["Cl", "2i", 0.0779, 0.5803, 0.8567], ["Cl", "2i", 0.2706, 0.0045, 0.2522]], "relaxed_in": "r²SCAN+rVV10", "starting_structure": "a calculated one from the Open Quantum Materials Database"}, "ground_state": {"method": "r²SCAN+rVV10", "program": "our DFT code", "energy_above_hull_meV_per_atom": 15, "magnetic_order": "none"}, "notes_on_the_results": {"notes": ["VASP then ran HSE06 on five of the defect's structures and on the perfect cell, with the atoms held. Those are the states that were stable in r²SCAN or might become so, with any other spin that lay lowest in PBEsol but that neither of the two could hold, and the hybrid hasn't tested any other charge. The valence-band top is the perfect cell's highest level, moved by r²SCAN's step from its k-point to the true top, and the gap of 2.4 eV is HSE06's by our DFT code. These values leave out spin–orbit coupling, which narrows the ground state's gap by 0.23 eV.", "As the Fermi level rises through the gap, the defect's charge goes from +1 to 0, then −1. (+1/0) lies 0.26 eV above the valence-band top and 2.18 eV below the conduction-band bottom. (0/−1) lies 1.39 eV above the valence-band top and 1.05 eV below the conduction-band bottom.", "Counting from the valence-band top, the study from r²SCAN+rVV10's energies, in the same gap, has (+1/0) at 0.48 eV; (0/−1) at 1.56 eV.", "At a charge of +1, with two unpaired electrons and 86% of the atoms' spin on one Mo and two I, it has 3 Cl at 2.27 Å and 3 I at 2.70 to 2.88 Å, where Ta had 3 Cl at 2.28 to 2.32 Å and 3 I at 2.64 to 2.94 Å, and lies 0.3 Å off the site, and two I have formed a bond of 3.25 Å. At a charge of 0, with one unpaired electron and 85% of the atoms' spin on one Mo, it has 3 Cl at 2.28 Å and 3 I at 2.63 to 2.90 Å, where Ta had 3 Cl at 2.28 to 2.32 Å and 3 I at 2.64 to 2.94 Å. At a charge of −1, with two unpaired electrons and 93% of the atoms' spin on one Mo, it has 3 Cl at 2.29 to 2.33 Å and 3 I at 2.72 to 2.93 Å, where Ta had 3 Cl at 2.28 to 2.32 Å and 3 I at 2.64 to 2.94 Å.", "Where a closed shell's last filled and first empty orbitals lay close in energy and were at least partly localised, our DFT code relaxed it in r²SCAN+rVV10 both without spin and as a triplet. For the charge of +1, where they lay 0.59 eV apart, the triplet lies 0.17 eV higher than the closed shell. Our DFT code then ran HSE06 on both spins, each held at its own structure in r²SCAN+rVV10. The higher spin's energy is VASP's for the closed shell plus our DFT code's difference, and its atoms' spins are our DFT code's, by Hirshfeld's partition. In HSE06 the triplet at +1 is 0.12 eV lower than the closed shell, and takes its place. That is too near for HSE06 to settle the spin. No state with opposed spins and no net moment was sought.", "In HSE06 some of the charge is in a band at a charge of −3, so that state is left out.", "Each charge's spin was chosen at a k-point that splits degenerate levels, and in PBEsol unless another came close there or a triplet was run as above, so a higher one may be the true one. Only the nearest neighbours are listed, so longer bonds may be left out.", "In the study in r²SCAN, the last hole at a charge of +1 is bound hardly more deeply, if at all, than one that traps itself in the perfect crystal, which gains 0.36 eV with its self-interaction avoided. So it may belong or pass to the host, and that charge may not be stable. HSE06 often makes so wide a gap too narrow, by a few tenths of an eV or, in the widest, by over 2 eV, so levels may lie further from one edge or both than is given, and one just inside the true gap may be missed.", "The remaining notes are on the crystal's structure and ground state.", "The crystal's relaxation moved far from the starting structure.", "In our tests on crystals of molecules, so narrow a gap in r²SCAN+rVV10 was typically 25 to 40% narrower than HSE06's."]}, "run_times": {"this_property": ["Our DFT code, r²SCAN single point (12 atoms, 24 k-points): 11 s on 4 vCPUs (Intel Xeon).", "Our DFT code, r²SCAN single point (12 atoms, 120 k-points): 15 s on 16 vCPUs (Intel Xeon).", "Our DFT code, r²SCAN single point with band energies, 2 runs (12 atoms, 24 k-points): 10 s (bands at 38 k-points) and 11 s (bands at 77 k-points) on 16 vCPUs (Intel Xeon).", "Our DFT code, r²SCAN single point with band energies, 2 runs (12 atoms): 17 s (24 k-points, bands at 15 k-points) and 36 s (60 k-points, bands at 4 k-points) on 4 vCPUs (Intel Xeon).", "Our DFT code, HSE06 single point with band energies (12 atoms, 24 k-points, bands at 3 k-points): 4.4 min on 16 vCPUs (Intel Xeon).", "Our DFT code, r²SCAN DFPT Γ-point phonons, permittivity and Born charges with their ground state (12 atoms, 48 k-points, further k-points of its own for the field's response): 78 s on 16 vCPUs (Intel Xeon).", "pydefect, finite-size charge corrections, 31 runs: 1 to 3 s each on 4 vCPUs, summing to 65 s.", "Our DFT code, r²SCAN+rVV10 relaxation of a supercell's atoms, to compare its spins, 2 runs (48 atoms, 1 k-point): 96 s (3 steps) and 16 min (spin-polarised, 11 steps) on 4 vCPUs (Intel Xeon).", "Our DFT code, HSE06 single point of a supercell, to compare its spins, 2 runs (48 atoms, 1 k-point): 3.4 min and 7.1 min (spin-polarised) on 4 vCPUs (Intel Xeon).", "Its runs, timed or not, include those on the perfect crystal, and the semilocal search for the defect's structures."]}}